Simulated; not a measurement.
{"formula": "BaGa2Se4", "space_group": "I422", "property": "electronic permittivity and Born charges", "method": {"name": "HSE06 perturbation theory, with the ions held, on the structure from r²SCAN+rVV10", "program": "dft", "known_error": "In our tests of HSE06 on 19 crystals without moments, the electronic permittivity was typically 2% from the measured one, and at worst 35% too low."}, "notes": ["The indices and the reflectance, at normal incidence, hold well below the gap and above the vibrations, and the polarisability is by Clausius and Mossotti's relation. A single permittivity is a mean over directions, and the single index and the reflectance follow from the mean electronic permittivity. The principal indices are listed lowest first, and the birefringence is their spread.", "Tensors have x along a and y in the plane of a and b, and a Born tensor is that of the atom at its site's listed position, with a row for each direction of the field.", "The structure's stability wasn't tested in HSE06.", "The remaining notes are on the crystal's structure and ground state.", "The gap in r²SCAN+rVV10 is typically 20 to 30% too narrow, by our tests."], "values": {"electronic_permittivity": 5.4, "refractive_index": 2.32, "principal_refractive_indices": [2.235, 2.235, 2.494], "birefringence": 0.259, "reflectance_below_the_gap": 0.159, "electronic_polarisability_Å3_per_formula_unit": 28.3, "electronic_permittivity_tensor": [[4.99, 0, 0], [0, 4.99, 0], [0, 0, 6.22]], "born_charges_e": [{"site": "Ba", "mean": 2.75, "tensor": [[3.04, 0, 0], [0, 3.04, 0], [0, 0, 2.16]]}, {"site": "Ga", "mean": 2.5, "tensor": [[2.0, 0, 0], [0, 1.9, 0], [0, 0, 3.6]]}, {"site": "Se", "mean": -1.94, "tensor": [[-1.74, -0.27, -0.26], [-0.27, -1.74, 0.26], [-0.37, 0.37, -2.34]]}]}, "structure": {"cell": {"a": 7.995, "c": 6.242}, "sites": [["Ba", "2a", 0, 0, 0], ["Ga", "4c", 0, 0.5, 0], ["Se", "8j", 0.1636, 0.6636, 0.25]], "relaxed_in": "r²SCAN+rVV10", "starting_structure": "a calculated one from the Open Quantum Materials Database"}, "ground_state": {"method": "r²SCAN+rVV10", "program": "dft", "energy_above_hull_meV_per_atom": 8, "magnetic_order": "none"}, "notes_on_the_results": {"notes": ["The remaining notes are on the crystal's structure and ground state.", "The crystal lies 8 meV per atom above another structure of this formula, one from the Materials Project in space group Cccm."]}, "run_times": {"this_property": ["HSE06 single point (7 atoms, 3×3×3 k-mesh): 18 s on 16 vCPUs (Intel Xeon).", "HSE06 DFPT permittivity and Born charges with their ground state (7 atoms, 3×3×3 k-mesh, further k-points of its own for the field's response): 55 s on 16 vCPUs (Intel Xeon).", "Together these used 19 vCPU-minutes."]}}